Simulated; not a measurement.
{"series": "recombinative desorption, as the crystal changes (reaction: CH₃* + H* → CH₄(g); face: (110); cover of the other sites: none; site: two top atoms that face each other across a trough)", "what_changes": "the crystal", "about": "These values are gathered from the members' own records, and the series may have further members that aren't given here. A pair of members is compared in the methods that have both. The methods disagree on it if two put it in opposite orders, each by more than any stated margin, and it's otherwise too close to tell if one is within that margin. Signs are counted likewise. A percentage is null where the mean size is within the margin. Agreement between methods doesn't show that they're right.", "quantities": [{"quantity": "the barrier from the lowest earlier minimum on the surface to the saddle, in eV", "methods_and_checks": ["Plane-wave PAW DFT on slabs in VASP 6.6.1, with no zero-point terms. A learned potential proposed the structures, r²SCAN+rVV10 converged them, and any other method is a single point on those. This sort of step missed our check against measurements. Against 6 measured barriers to the desorption of H₂ from Si, Ge and diamond, and of HCl and HBr from Ge, with zero-point terms added and the lowest of our mechanisms for each, r²SCAN+rVV10 was off by 0.33 eV on average (15% of their mean size), and too high in 4. On the same structures the error was 0.34 eV (15%) in HSE06-D3(BJ), 0.43 eV (19%) in rev-vdW-DF2, 0.49 eV (21%) in RPBE. Of 8 differences over 0.3 eV between those cases, r²SCAN+rVV10 had the right sign in 8, and was off by 0.63 eV (39%) on average. Most of the references rest on desorption peaks with an assumed prefactor, and are uncertain by about 15%. The largest misses, on diamond, are each for one mechanism. These checks, and any counts of repeated searches, are from calculations in our DFT code, another code. On our DFT code's structures for 81 cases, VASP's barriers and energies differed from that code's by a mean 0.016 eV in r²SCAN+rVV10 (1.4% of their mean size), by 0.009 eV or less in HSE06-D3(BJ) and RPBE (under 1%), and by 0.031 eV in rev-vdW-DF2 (3%). In the 38 quickest of 64 cases that were repeated whole, r²SCAN+rVV10's values differed by a median 0.013 eV (1%). But three of those searches ended with another path or site, and had values up to fourfold, or 1.5 eV, apart. RPBE has no dispersion term, so can put a state that dispersion binds, as it does a large adsorbed molecule, far too high. The methods' agreement is therefore also counted without it."], "members": [{"member": "AlAs, at two top atoms that face each other across a trough (Al–CH₃ and As–H)", "r²SCAN+rVV10": 1.02, "HSE06-D3(BJ)": 1.1, "rev-vdW-DF2": 1.01, "RPBE": 1.12}, {"member": "GaP, at two top atoms that face each other across a trough (Ga–CH₃ and P–H)", "r²SCAN+rVV10": 1.26, "HSE06-D3(BJ)": 1.33, "rev-vdW-DF2": 1.23, "RPBE": 1.34}], "agreement": {"margin": 0.03, "all methods but RPBE": {"on_each_member's_sign": {"agree": 2, "disagree": 0}, "on_each_pair's_order": {"agree": 1, "disagree": 0}}, "all methods": {"on_each_member's_sign": {"agree": 2, "disagree": 0}, "on_each_pair's_order": {"agree": 1, "disagree": 0}}, "HSE06-D3(BJ) against r²SCAN+rVV10": {"on_each_member's_sign": {"agree": 2, "disagree": 0}, "on_each_pair's_order": {"agree": 1, "disagree": 0}, "mean_difference": 0.075, "mean_absolute_difference_as_percent_of_the_mean_size": 6.6, "mean_absolute_difference_in_changes_between_members_as_percent_of_their_mean_size": 4.2}, "rev-vdW-DF2 against r²SCAN+rVV10": {"on_each_member's_sign": {"agree": 2, "disagree": 0}, "on_each_pair's_order": {"agree": 1, "disagree": 0}, "mean_difference": -0.02, "mean_absolute_difference_as_percent_of_the_mean_size": 1.8, "mean_absolute_difference_in_changes_between_members_as_percent_of_their_mean_size": 8.3}, "RPBE against r²SCAN+rVV10": {"on_each_member's_sign": {"agree": 2, "disagree": 0}, "on_each_pair's_order": {"agree": 1, "disagree": 0}, "mean_difference": 0.09, "mean_absolute_difference_as_percent_of_the_mean_size": 7.9, "mean_absolute_difference_in_changes_between_members_as_percent_of_their_mean_size": 8.3}}}, {"quantity": "the largest rise on the whole way from the reactants to the products, any desorption included, in eV", "methods_and_checks": ["Plane-wave PAW DFT on slabs in VASP 6.6.1, with no zero-point terms. A learned potential proposed the structures, r²SCAN+rVV10 converged them, and any other method is a single point on those. This sort of step missed our check against measurements. Against 6 measured barriers to the desorption of H₂ from Si, Ge and diamond, and of HCl and HBr from Ge, with zero-point terms added and the lowest of our mechanisms for each, r²SCAN+rVV10 was off by 0.33 eV on average (15% of their mean size), and too high in 4. On the same structures the error was 0.34 eV (15%) in HSE06-D3(BJ), 0.43 eV (19%) in rev-vdW-DF2, 0.49 eV (21%) in RPBE. Of 8 differences over 0.3 eV between those cases, r²SCAN+rVV10 had the right sign in 8, and was off by 0.63 eV (39%) on average. Most of the references rest on desorption peaks with an assumed prefactor, and are uncertain by about 15%. The largest misses, on diamond, are each for one mechanism. These checks, and any counts of repeated searches, are from calculations in our DFT code, another code. On our DFT code's structures for 81 cases, VASP's barriers and energies differed from that code's by a mean 0.016 eV in r²SCAN+rVV10 (1.4% of their mean size), by 0.009 eV or less in HSE06-D3(BJ) and RPBE (under 1%), and by 0.031 eV in rev-vdW-DF2 (3%). In the 38 quickest of 64 cases that were repeated whole, r²SCAN+rVV10's values differed by a median 0.013 eV (1%). But three of those searches ended with another path or site, and had values up to fourfold, or 1.5 eV, apart. RPBE has no dispersion term, so can put a state that dispersion binds, as it does a large adsorbed molecule, far too high. The methods' agreement is therefore also counted without it."], "members": [{"member": "AlAs, at two top atoms that face each other across a trough (Al–CH₃ and As–H)", "r²SCAN+rVV10": 1.02, "HSE06-D3(BJ)": 1.1, "rev-vdW-DF2": 1.01, "RPBE": 1.12}, {"member": "GaP, at two top atoms that face each other across a trough (Ga–CH₃ and P–H)", "r²SCAN+rVV10": 1.26, "HSE06-D3(BJ)": 1.33, "rev-vdW-DF2": 1.23, "RPBE": 1.34}], "agreement": {"margin": 0.03, "all methods but RPBE": {"on_each_member's_sign": {"agree": 2, "disagree": 0}, "on_each_pair's_order": {"agree": 1, "disagree": 0}}, "all methods": {"on_each_member's_sign": {"agree": 2, "disagree": 0}, "on_each_pair's_order": {"agree": 1, "disagree": 0}}, "HSE06-D3(BJ) against r²SCAN+rVV10": {"on_each_member's_sign": {"agree": 2, "disagree": 0}, "on_each_pair's_order": {"agree": 1, "disagree": 0}, "mean_difference": 0.075, "mean_absolute_difference_as_percent_of_the_mean_size": 6.6, "mean_absolute_difference_in_changes_between_members_as_percent_of_their_mean_size": 4.2}, "rev-vdW-DF2 against r²SCAN+rVV10": {"on_each_member's_sign": {"agree": 2, "disagree": 0}, "on_each_pair's_order": {"agree": 1, "disagree": 0}, "mean_difference": -0.02, "mean_absolute_difference_as_percent_of_the_mean_size": 1.8, "mean_absolute_difference_in_changes_between_members_as_percent_of_their_mean_size": 8.3}, "RPBE against r²SCAN+rVV10": {"on_each_member's_sign": {"agree": 2, "disagree": 0}, "on_each_pair's_order": {"agree": 1, "disagree": 0}, "mean_difference": 0.09, "mean_absolute_difference_as_percent_of_the_mean_size": 7.9, "mean_absolute_difference_in_changes_between_members_as_percent_of_their_mean_size": 8.3}}}, {"quantity": "the reaction energy, in eV", "methods_and_checks": ["Plane-wave PAW DFT on slabs in VASP 6.6.1, with no zero-point terms. A learned potential proposed the structures, r²SCAN+rVV10 converged them, and any other method is a single point on those. This sort of step missed our check against measurements. Against 6 measured barriers to the desorption of H₂ from Si, Ge and diamond, and of HCl and HBr from Ge, with zero-point terms added and the lowest of our mechanisms for each, r²SCAN+rVV10 was off by 0.33 eV on average (15% of their mean size), and too high in 4. On the same structures the error was 0.34 eV (15%) in HSE06-D3(BJ), 0.43 eV (19%) in rev-vdW-DF2, 0.49 eV (21%) in RPBE. Of 8 differences over 0.3 eV between those cases, r²SCAN+rVV10 had the right sign in 8, and was off by 0.63 eV (39%) on average. Most of the references rest on desorption peaks with an assumed prefactor, and are uncertain by about 15%. The largest misses, on diamond, are each for one mechanism. These checks, and any counts of repeated searches, are from calculations in our DFT code, another code. On our DFT code's structures for 81 cases, VASP's barriers and energies differed from that code's by a mean 0.016 eV in r²SCAN+rVV10 (1.4% of their mean size), by 0.009 eV or less in HSE06-D3(BJ) and RPBE (under 1%), and by 0.031 eV in rev-vdW-DF2 (3%). In the 38 quickest of 64 cases that were repeated whole, r²SCAN+rVV10's values differed by a median 0.013 eV (1%). But three of those searches ended with another path or site, and had values up to fourfold, or 1.5 eV, apart. RPBE has no dispersion term, so can put a state that dispersion binds, as it does a large adsorbed molecule, far too high. The methods' agreement is therefore also counted without it."], "members": [{"member": "AlAs, at two top atoms that face each other across a trough (Al–CH₃ and As–H)", "r²SCAN+rVV10": -0.38, "HSE06-D3(BJ)": -0.34, "rev-vdW-DF2": -0.42, "RPBE": -0.85}, {"member": "GaP, at two top atoms that face each other across a trough (Ga–CH₃ and P–H)", "r²SCAN+rVV10": -0.26, "HSE06-D3(BJ)": -0.22, "rev-vdW-DF2": -0.31, "RPBE": -0.78}], "agreement": {"margin": 0.03, "all methods but RPBE": {"on_each_member's_sign": {"agree": 2, "disagree": 0}, "on_each_pair's_order": {"agree": 1, "disagree": 0}}, "all methods": {"on_each_member's_sign": {"agree": 2, "disagree": 0}, "on_each_pair's_order": {"agree": 1, "disagree": 0}}, "HSE06-D3(BJ) against r²SCAN+rVV10": {"on_each_member's_sign": {"agree": 2, "disagree": 0}, "on_each_pair's_order": {"agree": 1, "disagree": 0}, "mean_difference": 0.04, "mean_absolute_difference_as_percent_of_the_mean_size": 12.5, "mean_absolute_difference_in_changes_between_members_as_percent_of_their_mean_size": 0.0}, "rev-vdW-DF2 against r²SCAN+rVV10": {"on_each_member's_sign": {"agree": 2, "disagree": 0}, "on_each_pair's_order": {"agree": 1, "disagree": 0}, "mean_difference": -0.045, "mean_absolute_difference_as_percent_of_the_mean_size": 14.1, "mean_absolute_difference_in_changes_between_members_as_percent_of_their_mean_size": 8.3}, "RPBE against r²SCAN+rVV10": {"on_each_member's_sign": {"agree": 2, "disagree": 0}, "on_each_pair's_order": {"agree": 1, "disagree": 0}, "mean_difference": -0.495, "mean_absolute_difference_as_percent_of_the_mean_size": 154.7, "mean_absolute_difference_in_changes_between_members_as_percent_of_their_mean_size": 41.7}}}]}